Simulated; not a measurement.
{"formula": "Ti4GaSn", "space_group": "C2/m", "property": "Mössbauer parameters", "of": {"nucleus": "119Sn"}, "method": {"name": "r²SCAN", "program": "dft", "known_error": "In our tests its isomer shifts missed 27 measured ones by 0.12 mm/s on average, and its splittings were typically a quarter off, and too large for tin(II)."}, "notes": ["The parameters are for atoms at rest. Velocities are for the γ ray of 23.87 keV. The splitting has the sign of eQVzz, for the excited level's tabulated quadrupole moment Q of −132 mb (Stone, IAEA, INDC(NDS)-0833, 2021).", "The isomer shift is against CaSnO₃ or SnO₂, from the density at the nucleus by a straight line that is fitted to the measured shifts of 27 sites. How well it ranks similar crystals hasn't been tested.", "Spin–orbit coupling is left out, which can move the gradients at and beside Sn. In our tests it moved some heavy elements' by next to nothing, and Bi's in Bi₂Se₃ by over half."], "caution": "The crystal's structure or ground state is in some doubt; see the notes after the results.", "values": {"sites": {"Sn": {"isomer_shift_mm_per_s": 1.65, "quadrupole_splitting_mm_per_s": -0.82, "Vzz_1e21_V_per_m2": 9.86, "asymmetry": 0.12, "Vzz_axis": "along c (towards a neighbouring Ga)"}}}, "structure": {"cell": {"a": 9.64, "b": 3.64, "c": 6.198, "beta": 108.51}, "sites": [["Ti", "4i", 0.3315, 0, 0.6761], ["Ti", "4i", 0.3343, 0, 0.1561], ["Ga", "2a", 0, 0, 0], ["Sn", "2c", 0, 0, 0.5]], "relaxed_in": "r²SCAN", "starting_structure": "a calculated one from the Alexandria database"}, "ground_state": {"method": "r²SCAN", "program": "dft", "energy_above_hull_meV_per_atom": 72, "magnetic_order": "none"}, "notes_on_the_results": {"notes": ["By Löwdin's projections, Sn's valence shell holds 1.34 s and 3.20 p electrons, of which the p orbital along the axis of Vzz holds 0.96 electrons, and the two across it 1.12 each on average. These counts move charge from anions to cations, so they compare only between sites with like neighbours, and to about 0.03 electron. In our tests an imbalance of under 0.2 electron followed the gradient poorly. In a few test crystals an s electron was worth about +3.6 mm/s of shift, and a p electron −0.4.", "The remaining notes are on the crystal's structure and ground state.", "Another structure of this formula, one from OQMD in space group P-6m2, lies 31 meV per atom below the crystal."]}, "run_times": {"this_property": ["r²SCAN single point with electric field gradients, 2 runs (6 atoms): 30 s (1,944 k-points) and 52 s (4,032 k-points) on 16 vCPUs (Intel Xeon).", "r²SCAN single point (6 atoms, 972 k-points): 47 s on 4 vCPUs (Intel Xeon).", "Together these used 25 vCPU-minutes."]}}